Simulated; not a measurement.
{"formula": "NiPd5Zn6", "space_group": "Cmmm", "property": "Bader charges", "method": {"name": "r²SCAN, with Bader's analysis of the density", "program": "our DFT code", "known_error": "In our tests on over 100 crystals, our DFT code's and VASP's mean charges of an element differed by 0.01 e in the median, and by about 0.3 e at most, in perchlorates, where our DFT code's match a calculation with all the electrons."}, "notes": ["Sites are numbered by element in the order of the structure's list, and are given only where an element's atoms differ by 0.05 e or more.", "A Bader charge is not an oxidation state: in a salt it's usually smaller, and in an alloy it also counts how the atoms share the space.", "Our own script averages the atoms' charges, and gives any maximum of the density on a bond between two like atoms of a non-metal or metalloid to those atoms.", "Electrons between the atoms, as in an electride, count as an atom's unless the density has a maximum there."], "values": {"mean_charges_e": {"Ni": -0.14, "Pd": -0.49, "Zn": 0.43}, "charges_of_unlike_sites_e": {"Pd1": -0.48, "Pd2": -0.53, "Pd3": -0.45}, "mean_basin_volumes_Å3": {"Ni": 12.7, "Pd": 16.5, "Zn": 11.2}}, "structure": {"cell": {"a": 4.04, "b": 12.128, "c": 6.642}, "sites": [["Ni", "2a", 0, 0, 0], ["Pd", "2d", 0, 0, 0.5], ["Pd", "4i", 0, 0.3358, 0], ["Pd", "4j", 0, 0.3327, 0.5], ["Zn", "4l", 0, 0.5, 0.2439], ["Zn", "8n", 0, 0.1635, 0.2454]], "relaxed_in": "r²SCAN", "starting_structure": "a calculated one from the Alexandria database"}, "ground_state": {"method": "r²SCAN", "program": "our DFT code", "energy_above_hull_meV_per_atom": 17, "magnetic_order": "none"}, "run_times": {"this_property": ["Our DFT code, r²SCAN single point with Bader charges (12 atoms, 540 k-points): 58 s on 4 vCPUs (AMD EPYC)."]}}